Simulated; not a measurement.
{"material": "amorphous Al₂Ba₂O₅ on monolayer MoS₂", "family": "amorphous insulators on monolayer channels", "design": {"channel": "MoS2", "host": "Al", "guest": "Ba", "share": 0.5, "nitrogen": 0}, "what": "one periodic stack of amorphous Al₂Ba₂O₅ and monolayer MoS₂, with two interfaces", "formula": "Al26Ba26Mo12H8O69S24", "method": "A stack is periodic, with one perfect trigonal prismatic sheet of 12 formula units between the two faces of a film of the insulator. The film was melted and quenched alone by the learned potential PET-MAD, with every mass set to 25 u, and four hydrogens on each face, which extra anions balance (two H₂O in an oxide). Restraints kept it within 21 Å, the anions apart, and each hydrogen on an anion near its face. That potential, with D3's dispersion, laid the sheet on the film and set the stack's height. Then r²SCAN+rVV10 relaxed its atoms for up to about eight steps at Γ, and r²SCAN at one other k-point lined up the sheet and the film's middle by the potentials at their atoms. The insulator's edges are medians over 6 cells of the glass alone, which PET-MAD quenched and r²SCAN relaxed. They are from PBE0 with 1/ε∞ of exact exchange, in one snapshot of PET-MAD's zero-point and 300 K vibrations. The sheet is cut from the 2H crystal, as r²SCAN+rVV10 relaxes that. Its edges are the free sheet's in HSE06, each moved as spin–orbit coupling moves r²SCAN's. The code is our DFT code, but for the crystal, the spin–orbit shifts and the glass's ε∞, which are VASP's.", "check_against_measurements": {"summary": "This method failed its check, against 20 barriers for holes by photoemission on MoS₂ and WS₂ of one or more layers. A change of insulator was 1.31 eV off (root mean square), where 0.5 was allowed and predicting no change gives 1.28. The values were 1.0 eV off, and the worst, one each of TiO₂ and ZnO, 2.5 eV. Three changes of channel on silica were 0.95 eV off, against 0.57. Six conduction edges by internal photoemission were from 0.4 eV too low to 1.4 eV too high. These figures are from before hydrogen was tethered to the anions in the melt. The channel's gap, which the barrier for electrons subtracts, is unchecked, as are the density, the permittivity and the bonds.", "properties": {}}, "caveats": ["The barriers rest on the dipoles of the film's faces, which the potential and the assumed amount of hydrogen set, and the standard errors leave that out. The potential feels no long-range field, and nothing keeps a film unpolarised. So a stack's barriers are for the film's middle, between faces whose own can differ by 2 eV. An insulator that is grown on a sheet may meet it quite differently, and its screening of the sheet's gap isn't included.", "A stack has a gap if r²SCAN gives it over 0.3 eV at its one k-point. The others are averaged in, and the mean is unsound if they are the majority.", "By our own rule, a cell is partly crystallised if its cations' strongest Bragg peak is over half a perfect crystal's. Glassy ones have 0.15 to 0.4 of it, and some lie between.", "The hybrid's gaps of these glasses can miss those of real films by about 2 eV either way. Silica's is 9.9 eV against a measured 8.9 (Afanas'ev and Stesmans, 2000).", "The quick quench leaves defects in some films, such as molecules of water, or silicon with under four anions."], "against_photoemission": "This very pair wasn't compared. In the check's Al₂O₃ on monolayer MoS₂, the insulator's conduction edge over the channel's valence edge is 0.31 eV above one group's measured value, and the barrier for holes is 0.61 eV below one group's measured value. In the check's Al₂O₃ on multilayer MoS₂, the barrier for holes is within 0.1 eV of the median of 2 series of measurements (whose values span 0.0 eV). In the check's Al₀.₅₇Hf₀.₄₃O₁.₇₂ on multilayer MoS₂, the barrier for holes is 0.18 eV below one group's measured value. In the check's Al₀.₇₁Hf₀.₂₉O₁.₆₅ on multilayer MoS₂, the barrier for holes is 0.25 eV below one group's measured value. This design may miss by another amount.", "this_stack": {"electron_barrier_ev": 3.913, "hole_barrier_ev": -0.448, "r2scan_gap_at_one_k_point_ev": 0.461}, "mean_of_all_stacks": {"electron_barrier_ev": null, "hole_barrier_ev": null, "percent_with_a_gap": 31.25}, "partly_crystallised": false, "strongest_bragg_peak_of_the_cations": 0.202, "closest_pair_across_without_hydrogen": {"atoms": "S–O", "angstrom": 2.91}, "hydrogens_on_no_anion": 0, "oxygens_with_two_or_more_hydrogens": 0, "quench_ps": 14.7, "structure_from_learned_potential": {"lattice_angstrom": [[11.0, 0.0, 0.0], [-5.5, 9.526, 0.0], [0.0, 0.0, 27.559]], "sites_fractional": [["Mo", 0.1723, 0.6686, 0.052], ["S", 0.841, 0.3366, 0.9971], ["S", 0.8392, 0.3366, 0.1089], ["Mo", 0.339, 0.0026, 0.0524], ["S", 0.0059, 0.6694, 0.996], ["S", 0.0066, 0.6692, 0.1086], ["Mo", 0.1756, 0.1697, 0.0533], ["S", 0.8397, 0.8352, 0.9967], ["S", 0.8397, 0.8357, 0.1093], ["Mo", 0.3407, 0.5027, 0.053], ["S", 0.009, 0.1699, 0.9979], ["S", 0.0071, 0.1693, 0.1094], ["Mo", 0.5065, 0.8354, 0.052], ["S", 0.1736, 0.5015, 0.9966], ["S", 0.1746, 0.5045, 0.1094], ["Mo", 0.5078, 0.3378, 0.0527], ["S", 0.1718, 0.0021, 0.9968], ["S", 0.1734, 0.002, 0.1095], ["Mo", 0.6735, 0.6685, 0.0529], ["S", 0.3406, 0.3363, 0.9964], ["S", 0.3419, 0.3375, 0.1093], ["Mo", 0.8398, 0.0015, 0.053], ["S", 0.5073, 0.6683, 0.9963], ["S", 0.5072, 0.6706, 0.109], ["Mo", 0.6737, 0.1688, 0.053], ["S", 0.3393, 0.836, 0.9957], ["S", 0.3391, 0.8361, 0.1073], ["Mo", 0.8398, 0.5042, 0.0525], ["S", 0.508, 0.1703, 0.9965], ["S", 0.5069, 0.1696, 0.1086], ["Mo", 0.0063, 0.8352, 0.0529], ["S", 0.6738, 0.5035, 0.9962], ["S", 0.6742, 0.5033, 0.1094], ["Mo", 0.008, 0.3373, 0.0536], ["S", 0.6745, 0.0034, 0.9961], ["S", 0.6728, 0.0018, 0.1086], ["O", 0.3839, 0.9543, 0.6397], ["O", 0.239, 0.2246, 0.2246], ["O", 0.8397, 0.1445, 0.2049], ["Ba", 0.3471, 0.7255, 0.2159], ["O", 0.1163, 0.8928, 0.4805], ["O", 0.3424, 0.422, 0.3839], ["Al", 0.3783, 0.783, 0.3485], ["Al", 0.6552, 0.4725, 0.4633], ["Al", 0.6861, 0.598, 0.8095], ["O", 0.575, 0.5662, 0.484], ["O", 0.6866, 0.8796, 0.2432], ["Al", 0.9548, 0.9475, 0.8059], ["O", 0.0919, 0.6902, 0.2274], ["O", 0.6639, 0.9218, 0.4696], ["O", 0.4347, 0.9682, 0.352], ["Al", 0.2544, 0.039, 0.8369], ["O", 0.2521, 0.8841, 0.8189], ["Al", 0.2237, 0.402, 0.6481], ["Al", 0.6716, 0.0286, 0.2273], ["Ba", 0.018, 0.4116, 0.5268], ["O", 0.1065, 0.4703, 0.384], ["Ba", 0.0666, 0.0545, 0.6258], ["O", 0.6541, 0.66, 0.3163], ["O", 0.3747, 0.6999, 0.4033], ["Ba", 0.7831, 0.8109, 0.7147], ["O", 0.8891, 0.0664, 0.805], ["O", 0.8348, 0.7666, 0.8117], ["Ba", 0.1567, 0.2527, 0.7662], ["O", 0.806, 0.9847, 0.6428], ["O", 0.8043, 0.5877, 0.4291], ["Al", 0.1074, 0.9998, 0.436], ["O", 0.1761, 0.3193, 0.8678], ["O", 0.6294, 0.5321, 0.8696], ["O", 0.3475, 0.1131, 0.8926], ["O", 0.2882, 0.7341, 0.7238], ["O", 0.2214, 0.5181, 0.7946], ["O", 0.709, 0.3939, 0.5084], ["Ba", 0.8891, 0.3823, 0.2318], ["Ba", 0.0701, 0.6853, 0.4237], ["O", 0.65, 0.1242, 0.2767], ["Ba", 0.5884, 0.2641, 0.8554], ["O", 0.0119, 0.5676, 0.7602], ["Al", 0.2699, 0.5147, 0.4136], ["O", 0.51, 0.9699, 0.1975], ["O", 0.1052, 0.3255, 0.5986], ["Ba", 0.4451, 0.7343, 0.5121], ["Al", 0.2103, 0.8809, 0.53], ["Al", 0.0968, 0.5308, 0.3256], ["O", 0.939, 0.7963, 0.2817], ["O", 0.9359, 0.9782, 0.4405], ["Ba", 0.2288, 0.9321, 0.7262], ["O", 0.2419, 0.4815, 0.4756], ["Al", 0.6238, 0.0642, 0.3368], ["O", 0.2192, 0.9373, 0.2845], ["O", 0.3701, 0.1964, 0.343], ["Ba", 0.1428, 0.7024, 0.627], ["O", 0.2521, 0.2748, 0.6772], ["O", 0.3927, 0.0015, 0.5329], ["Ba", 0.8651, 0.7317, 0.5348], ["O", 0.8327, 0.5077, 0.5984], ["O", 0.9556, 0.5608, 0.313], ["O", 0.6634, 0.0868, 0.8386], ["O", 0.8203, 0.2616, 0.7573], ["O", 0.4413, 0.7246, 0.3002], ["O", 0.676, 0.935, 0.3432], ["O", 0.3534, 0.1705, 0.7927], ["Al", 0.3673, 0.279, 0.3986], ["O", 0.0315, 0.9792, 0.7474], ["Ba", 0.9453, 0.1926, 0.3851], ["O", 0.0828, 0.9994, 0.8501], ["O", 0.3866, 0.5462, 0.6267], ["O", 0.5697, 0.5935, 0.7668], ["O", 0.868, 0.9798, 0.5441], ["Ba", 0.3606, 0.4335, 0.2915], ["Ba", 0.4981, 0.8168, 0.6713], ["O", 0.8867, 0.1975, 0.4739], ["Ba", 0.3395, 0.3408, 0.5168], ["O", 0.1279, 0.4424, 0.2802], ["Ba", 0.4452, 0.8078, 0.81], ["Al", 0.5527, 0.5689, 0.6111], ["Al", 0.6702, 0.3777, 0.5712], ["Ba", 0.4302, 0.1354, 0.2317], ["O", 0.3211, 0.6289, 0.8842], ["Al", 0.1631, 0.5649, 0.7418], ["Al", 0.8402, 0.4313, 0.7544], ["Ba", 0.505, 0.3716, 0.7194], ["O", 0.6593, 0.5826, 0.6605], ["O", 0.1337, 0.45, 0.6919], ["Al", 0.1789, 0.4804, 0.856], ["Al", 0.8125, 0.5685, 0.6564], ["O", 0.7748, 0.4279, 0.6956], ["Ba", 0.9692, 0.0139, 0.2272], ["O", 0.7191, 0.2039, 0.3756], ["O", 0.2031, 0.7182, 0.3283], ["O", 0.6378, 0.3941, 0.2478], ["Ba", 0.6999, 0.4311, 0.3445], ["Ba", 0.0137, 0.6743, 0.8463], ["Al", 0.4898, 0.0343, 0.5883], ["Ba", 0.6759, 0.7455, 0.4093], ["O", 0.9556, 0.7334, 0.6682], ["Al", 0.2884, 0.0093, 0.3418], ["Al", 0.7286, 0.918, 0.5863], ["Al", 0.6274, 0.7973, 0.2991], ["Al", 0.8421, 0.0227, 0.4849], ["Al", 0.0759, 0.7529, 0.2884], ["O", 0.1126, 0.8872, 0.5788], ["O", 0.5397, 0.4233, 0.5804], ["Al", 0.7488, 0.0921, 0.7836], ["O", 0.6463, 0.7328, 0.5821], ["O", 0.5291, 0.332, 0.4273], ["O", 0.1511, 0.9336, 0.3841], ["O", 0.1756, 0.7038, 0.5268], ["O", 0.2321, 0.1773, 0.4392], ["Ba", 0.8992, 0.1796, 0.8885], ["Ba", 0.6126, 0.1366, 0.4648], ["Ba", 0.8341, 0.2378, 0.6589], ["O", 0.7379, 0.4702, 0.7946], ["O", 0.5851, 0.9442, 0.58], ["O", 0.6416, 0.9569, 0.7437], ["O", 0.0118, 0.442, 0.8729], ["O", 0.6253, 0.2119, 0.5934], ["H", 0.6608, 0.487, 0.2375], ["H", 0.8428, 0.7354, 0.2933], ["H", 0.0655, 0.7329, 0.2023], ["H", 0.2453, 0.268, 0.1937], ["H", 0.2502, 0.3032, 0.878], ["H", 0.5919, 0.5735, 0.891], ["H", 0.2925, 0.0707, 0.921], ["H", 0.3223, 0.6348, 0.9189]]}, "structure_after_r2scan": {"lattice_angstrom": [[11.0, 0.0, 0.0], [-5.5, 9.526, 0.0], [0.0, 0.0, 27.559]], "sites_fractional": [["Mo", 0.187, 0.6607, 0.0513], ["S", 0.8537, 0.3265, 0.9962], ["S", 0.8538, 0.3284, 0.1093], ["Mo", 0.3547, 0.995, 0.0525], ["S", 0.0202, 0.6619, 0.9949], ["S", 0.0208, 0.6601, 0.1084], ["Mo", 0.1888, 0.1617, 0.0532], ["S", 0.854, 0.8284, 0.9963], ["S", 0.8544, 0.8275, 0.11], ["Mo", 0.3541, 0.4945, 0.0526], ["S", 0.0218, 0.1606, 0.9972], ["S", 0.0213, 0.1614, 0.1102], ["Mo", 0.5215, 0.8282, 0.0523], ["S", 0.1864, 0.4923, 0.9957], ["S", 0.1882, 0.4964, 0.1094], ["Mo", 0.5218, 0.3283, 0.0521], ["S", 0.1869, 0.9943, 0.9967], ["S", 0.188, 0.9943, 0.11], ["Mo", 0.6876, 0.6612, 0.0529], ["S", 0.3543, 0.328, 0.9958], ["S", 0.3562, 0.3291, 0.1093], ["Mo", 0.8536, 0.9945, 0.0535], ["S", 0.5213, 0.6606, 0.9959], ["S", 0.5205, 0.6614, 0.1095], ["Mo", 0.6872, 0.16, 0.0535], ["S", 0.355, 0.8289, 0.9952], ["S", 0.3539, 0.8276, 0.108], ["Mo", 0.8538, 0.4946, 0.0518], ["S", 0.5221, 0.1611, 0.9959], ["S", 0.5206, 0.1613, 0.1095], ["Mo", 0.0208, 0.8279, 0.0528], ["S", 0.6873, 0.4955, 0.9954], ["S", 0.6882, 0.4942, 0.1092], ["Mo", 0.021, 0.3278, 0.0533], ["S", 0.6887, 0.9952, 0.996], ["S", 0.686, 0.9935, 0.1101], ["O", 0.3786, 0.9518, 0.6388], ["O", 0.2327, 0.2255, 0.224], ["O", 0.8369, 0.1499, 0.2004], ["Ba", 0.3252, 0.7405, 0.223], ["O", 0.1159, 0.8901, 0.4781], ["O", 0.3479, 0.4239, 0.3813], ["Al", 0.3764, 0.7832, 0.3482], ["Al", 0.6495, 0.4687, 0.4622], ["Al", 0.6804, 0.6036, 0.8115], ["O", 0.5699, 0.564, 0.4814], ["O", 0.682, 0.884, 0.2393], ["Al", 0.9506, 0.9508, 0.8099], ["O", 0.0666, 0.6891, 0.2271], ["O", 0.6593, 0.9163, 0.468], ["O", 0.4366, 0.9687, 0.3494], ["Al", 0.2481, 0.0462, 0.8386], ["O", 0.2523, 0.8939, 0.8223], ["Al", 0.2164, 0.403, 0.6498], ["Al", 0.6686, 0.0336, 0.2235], ["Ba", 0.0144, 0.4096, 0.5286], ["O", 0.1107, 0.4671, 0.3787], ["Ba", 0.0636, 0.0585, 0.6224], ["O", 0.6509, 0.6604, 0.3106], ["O", 0.3725, 0.6983, 0.4021], ["Ba", 0.785, 0.8168, 0.7162], ["O", 0.8878, 0.0727, 0.8067], ["O", 0.829, 0.7714, 0.817], ["Ba", 0.1476, 0.2564, 0.766], ["O", 0.8019, 0.9826, 0.6429], ["O", 0.7983, 0.579, 0.4269], ["Al", 0.102, 0.993, 0.4334], ["O", 0.1814, 0.3257, 0.8702], ["O", 0.6029, 0.5287, 0.869], ["O", 0.3393, 0.128, 0.8952], ["O", 0.2884, 0.7416, 0.7271], ["O", 0.2204, 0.5275, 0.7981], ["O", 0.7018, 0.3925, 0.5086], ["Ba", 0.8824, 0.3883, 0.2314], ["Ba", 0.0679, 0.6757, 0.4254], ["O", 0.6507, 0.1278, 0.2745], ["Ba", 0.577, 0.2651, 0.8519], ["O", 0.0099, 0.5729, 0.7618], ["Al", 0.2706, 0.5124, 0.4112], ["O", 0.5081, 0.9828, 0.1936], ["O", 0.0902, 0.3254, 0.6026], ["Ba", 0.4403, 0.7305, 0.5125], ["Al", 0.2056, 0.8772, 0.5288], ["Al", 0.0976, 0.5333, 0.3222], ["O", 0.9336, 0.8029, 0.2855], ["O", 0.9302, 0.9707, 0.4402], ["Ba", 0.23, 0.9406, 0.727], ["O", 0.2341, 0.4757, 0.4726], ["Al", 0.6274, 0.0663, 0.3349], ["O", 0.2176, 0.9352, 0.2819], ["O", 0.3686, 0.1926, 0.3404], ["Ba", 0.1357, 0.7026, 0.6271], ["O", 0.2449, 0.2745, 0.6783], ["O", 0.3883, 0.9979, 0.532], ["Ba", 0.8595, 0.7295, 0.5338], ["O", 0.8244, 0.5084, 0.5988], ["O", 0.9534, 0.5616, 0.313], ["O", 0.664, 0.0923, 0.8413], ["O", 0.8186, 0.2697, 0.7607], ["O", 0.4426, 0.7292, 0.2996], ["O", 0.6847, 0.9409, 0.3394], ["O", 0.3461, 0.1772, 0.7943], ["Al", 0.3632, 0.2746, 0.3959], ["O", 0.0305, 0.9793, 0.7523], ["Ba", 0.947, 0.1917, 0.3884], ["O", 0.0774, 0.0055, 0.8549], ["O", 0.3789, 0.5451, 0.6271], ["O", 0.5703, 0.6033, 0.7669], ["O", 0.8637, 0.9764, 0.544], ["Ba", 0.3732, 0.4482, 0.2897], ["Ba", 0.4939, 0.8165, 0.672], ["O", 0.8825, 0.1926, 0.4747], ["Ba", 0.3388, 0.3384, 0.5126], ["O", 0.1342, 0.4625, 0.2721], ["Ba", 0.4462, 0.8145, 0.8101], ["Al", 0.5453, 0.5675, 0.6109], ["Al", 0.6632, 0.377, 0.5716], ["Ba", 0.4295, 0.1485, 0.2342], ["O", 0.3422, 0.6327, 0.8868], ["Al", 0.1627, 0.5719, 0.7443], ["Al", 0.8373, 0.4384, 0.7554], ["Ba", 0.4988, 0.3801, 0.7196], ["O", 0.6531, 0.5854, 0.6606], ["O", 0.1347, 0.4548, 0.6956], ["Al", 0.1899, 0.4899, 0.8599], ["Al", 0.8066, 0.571, 0.657], ["O", 0.7687, 0.4315, 0.6972], ["Ba", 0.9658, 0.0169, 0.2307], ["O", 0.7202, 0.2043, 0.3745], ["O", 0.2035, 0.7208, 0.3257], ["O", 0.6309, 0.4055, 0.2483], ["Ba", 0.6978, 0.423, 0.3465], ["Ba", 0.0146, 0.68, 0.8457], ["Al", 0.4849, 0.0323, 0.5877], ["Ba", 0.6744, 0.7443, 0.4073], ["O", 0.9514, 0.7345, 0.6693], ["Al", 0.287, 0.0052, 0.34], ["Al", 0.7239, 0.9158, 0.5865], ["Al", 0.6284, 0.8019, 0.2958], ["Al", 0.8363, 0.0165, 0.4846], ["Al", 0.0663, 0.7537, 0.2901], ["O", 0.1057, 0.8838, 0.5769], ["O", 0.5307, 0.4208, 0.5801], ["Al", 0.747, 0.099, 0.7855], ["O", 0.639, 0.7303, 0.5809], ["O", 0.5209, 0.3243, 0.4274], ["O", 0.1482, 0.9256, 0.3816], ["O", 0.1685, 0.6991, 0.5255], ["O", 0.2206, 0.1732, 0.4337], ["Ba", 0.9034, 0.188, 0.8884], ["Ba", 0.6097, 0.1334, 0.4657], ["Ba", 0.8229, 0.233, 0.6603], ["O", 0.7392, 0.4801, 0.7973], ["O", 0.5827, 0.9449, 0.5793], ["O", 0.6418, 0.9678, 0.7443], ["O", 0.0276, 0.4577, 0.8812], ["O", 0.6195, 0.2107, 0.5929], ["H", 0.6637, 0.5052, 0.2485], ["H", 0.8349, 0.739, 0.2949], ["H", 0.0386, 0.7359, 0.204], ["H", 0.2247, 0.2803, 0.1982], ["H", 0.2559, 0.305, 0.8744], ["H", 0.5374, 0.5538, 0.8821], ["H", 0.2651, 0.1009, 0.9185], ["H", 0.3369, 0.6537, 0.9202]]}, "definitions": "The barrier for holes is the channel's valence edge less the insulator's, and that for electrons is the insulator's conduction edge less the channel's. By our own rule, the glass's valence edge passes over one filled level for every 20 anions, which in oxides usually puts it 0.2 to 0.7 eV under the highest, and with nitrogen can put it further. Its conduction edge passes over up to as many empty levels that are spread over fewer than ten atoms.", "notes_on_the_results": {"why_null": "Most of this design's stacks have no gap, so charge can cross their interfaces and pin the line-up. The mean barriers are left null, as are those of each stack with no gap."}, "run_times": ["r²SCAN and HSE06 on the channel in our DFT code, 2 runs (3 to 12 atoms): 8 to 30 s each on 16 vCPUs (AMD EPYC, Intel Xeon).", "melt, quench and vibrations of the glass with PET-MAD, 6 runs (108 atoms): 2,791 to 3,076 s each on 4 vCPUs (AMD EPYC).", "r²SCAN relaxation of the glass in our DFT code, 6 runs (108 atoms): 156 to 1,293 s each on 16 vCPUs (AMD EPYC, Intel Xeon).", "levels of the glass in our DFT code, once with HSE06 and twice with dielectric-dependent PBE0, 6 runs (108 atoms): 213 to 535 s each on 16 vCPUs (AMD EPYC, Intel Xeon).", "melt and quench of the film with PET-MAD, 16 runs (129 atoms): 1,445 to 2,740 s each on 4 vCPUs (AMD EPYC, Intel Xeon).", "relaxation of the sheet on the film with PET-MAD and D3, 16 runs (165 atoms): 342 to 574 s each on 4 vCPUs (AMD EPYC).", "r²SCAN+rVV10 relaxation of the stack in our DFT code, 16 runs (165 atoms): 87 to 425 s each on 16 vCPUs (AMD EPYC, Intel Xeon)."]}